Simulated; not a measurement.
{"material": "P6₃/mmc PtSn(10-10) on Fd-3m YRh₂(100)", "family": "joints between two conductors", "design": {"substrate": "YRh2", "film": "PtSn", "fit": 1}, "method": "One abrupt interface between two stoichiometric slabs in vacuum, at 0 K, with the film strained to the substrate. Indices are on the axes of each space group's standard setting. Each crystal was relaxed beforehand in r²SCAN+rVV10 in VASP. The learned potential PET-MAD ranked its faces and endings, and with D3 chose the arrangement, and but for magnetic metals and some other magnets set the film's thinning and inner displacements and each slab's far face, which DFT holds as they are. r²SCAN+rVV10 in our DFT code (PAW, 480 eV, dipole correction) relaxed up to 6 Å on each side of the interface, and the same atoms of each slab alone, for up to three pairs of endings. The values are those of the pair with the highest work of separation less the cost of its two cuts, which is the potential's less what the bare slabs gain in DFT.", "check_against_measurements": {"summary": "The works were compared with published values for 30 pairs. The 6 pairs of solid elements, whose values rest on estimated surface energies, were 0.27 J/m² off (root mean square), but the 24 of a metal on a carbide, nitride or boride, mostly measured as liquid drops and then raised by 28% (the median by which the solid metals' calculated surface energies exceed their liquids' measured surface tensions), were 1.3 J/m² too high on average, and their differences hardly beat predicting none (1.15 against 1.26 J/m²). The work functions of 41 faces, nearly all of elements, were 0.31 eV off, and 0.11 eV too low on average. Works between other compounds, and the distance, are unchecked. About a fifth of the library was added after this comparison: most of its magnets, ordered alloys and semimetals, every crystal of over 24 atoms, and those with Pr, Nd or a noble gas.", "properties": {"work of separation": {"bar": "missed, with an error in a change of 1.18 J/m², against a bar of 0.45 and 1.44 for predicting no change", "least_change_taken_as_resolved": "1.45 J/m²"}, "contact potential": {"bar": "missed, with an error in a change of 0.41 eV, against a bar of 0.30 and 0.82 for predicting no change", "least_change_taken_as_resolved": "0.45 eV"}}}, "warnings": ["Nothing tests how far the two crystals would react in time, or whether this interface could be grown. Other faces, endings or oxygen contents can give very different values."], "substrate": {"formula": "YRh2", "space_group": "Fd-3m", "lattice_lengths_A": [7.482, 7.482, 7.482], "face": "(100)", "cells_in_the_ending": 1, "outer_planes_before_relaxing": "Rh, Y at 0.9 Å, Rh₂ at 1.9 Å, Y at 2.8 Å (the cut goes through a plane of Rh₂, and leaves it partly filled, with Rh)", "on_the_relaxed_bare_face": "each element's outermost atom lies at a depth of 0.0 Å for Rh and 0.5 Å for Y", "bare_work_function_eV": 3.75}, "film": {"formula": "PtSn", "space_group": "P6_3/mmc", "lattice_lengths_A": [4.128, 4.128, 5.466], "face": "(10-10)", "cells_in_the_ending": 1, "outer_planes_before_relaxing": "Sn, Pt₂ at 1.2 Å, Sn at 2.4 Å", "on_the_relaxed_bare_face": "each element's outermost atom lies at a depth of 0.0 Å for Sn and 1.3 Å for Pt", "note": "The lattice lengths are the unstrained crystal's, and the bare levels the strained film's.", "bare_work_function_eV": 4.6}, "fit": "4 cells of PtSn(10-10) on 3 of YRh₂(100), with [0001] along [011], in 84.0 Å² and 127 atoms; the film is strained by −3.2% and −3.9% in the plane and +4.3% along its normal", "values": {"work_of_separation_J_per_m2": 3.19, "shortest_distance_across_A": 2.61, "contact_potential_eV": 0.85}, "standard_errors": {}, "definitions": {"work_of_separation_J_per_m2": "The energy to part the interface into two relaxed slabs, with the film still strained.", "shortest_distance_across_A": "The shortest distance between an atom of the substrate and one of the film.", "contact_potential_eV": "The film's work function less the substrate's, on the bare faces that join."}, "search": ["the learned potential PET-MAD, with D3's dispersion, relaxed 30 placings of 3 pairs of endings, and has a work of separation of 3.33 J/m² for this one", "YRh₂ ends, before relaxing and in one cell of its face, in Rh, Y at 0.9 Å, Rh₂ at 1.9 Å, Y at 2.8 Å (the cut goes through a plane of Rh₂, and leaves it partly filled, with Rh)", "PtSn ends, before relaxing and in one cell of its face, in Sn, Pt₂ at 1.2 Å, Sn at 2.4 Å"], "other_endings": ["in the same DFT with YRh₂ ending in Y, Rh₂ at 0.9 Å, Y at 1.9 Å, Rh₂ at 2.8 Å, which ranks 0.25 J/m² behind: contact potential +1.37 eV and work of separation 2.78 J/m², with a bare work function of 3.23 eV for YRh₂ and Sn–Rh nearest across (its joined cell's furthest atom, of Sn, moved 0.22 Å)", "in the same DFT with YRh₂ ending in Rh₂, Y at 0.9 Å, Rh₂ at 1.9 Å, Y at 2.8 Å, which ranks 0.44 J/m² behind: contact potential +0.27 eV and work of separation 2.59 J/m², with a bare work function of 4.33 eV for YRh₂ and Sn–Rh nearest across (its joined cell's furthest atom, of Sn, moved 0.89 Å)"], "bonding": "shortest distance across 2.61 Å (Sn–Rh, the film's atom first); contacts within 1.17 times their covalent radii and 0.7 Å of both atoms' shortest: Sn–Rh 16.7 per nm² at 2.61–3.28 Å, Pt–Rh 7.1 per nm² at 2.69–2.86 Å, Pt–Y 7.1 per nm² at 2.95–3.38 Å, Sn–Y 4.8 per nm² at 3.06–3.25 Å", "structure": {"cell_A": [[5.29, 0.0, 0.0], [0.0, 15.871, 0.0], [0.0, 0.0, 40.32]], "symbols": "Rh Y Rh Rh Y Rh Rh Y Rh Rh Y Rh Rh Y Rh Rh Y Rh Rh Y Rh Rh Y Rh Rh Y Rh Rh Y Rh Rh Y Rh Rh Y Rh Rh Y Rh Rh Y Rh Rh Y Rh Rh Y Rh Rh Y Rh Rh Y Rh Rh Y Rh Rh Y Rh Rh Y Rh Sn Pt Pt Sn Sn Pt Pt Sn Sn Pt Pt Sn Sn Pt Pt Sn Sn Pt Pt Sn Sn Pt Pt Sn Sn Pt Pt Sn Sn Pt Pt Sn Sn Pt Pt Sn Sn Pt Pt Sn Sn Pt Pt Sn Sn Pt Pt Sn Sn Pt Pt Sn Sn Pt Pt Sn Sn Pt Pt Sn Sn Pt Pt Sn", "substrate_atoms": 63, "positions_from_the_learned_potential_A": [[2.65, 0.91, 6.71], [0.0, 15.81, 7.25], [1.35, 2.61, 8.22], [3.94, 2.61, 8.22], [2.65, 15.77, 9.18], [0.0, 3.97, 10.03], [0.0, 1.31, 10.01], [2.64, 2.59, 10.98], [3.97, -0.0, 11.93], [1.32, -0.0, 11.93], [-0.0, 2.65, 12.86], [2.66, 1.32, 13.77], [2.66, 3.98, 13.76], [0.02, 15.84, 14.73], [1.35, 2.66, 15.6], [3.99, 2.66, 15.65], [2.69, 0.01, 16.52], [0.07, 4.0, 17.4], [0.08, 1.31, 17.4], [2.6, 2.68, 18.4], [2.08, 0.15, 19.26], [2.65, 6.2, 6.71], [0.0, 5.23, 7.25], [1.35, 7.9, 8.22], [3.94, 7.9, 8.22], [2.65, 5.19, 9.18], [0.0, 9.26, 10.03], [0.0, 6.6, 10.01], [2.64, 7.88, 10.98], [3.97, 5.29, 11.93], [1.32, 5.29, 11.93], [-0.0, 7.94, 12.86], [2.63, 6.63, 13.81], [2.65, 9.25, 13.81], [5.29, 5.33, 14.73], [1.24, 7.97, 15.7], [3.9, 7.92, 15.78], [2.66, 5.35, 16.54], [5.22, 9.32, 17.53], [0.0, 6.59, 17.63], [2.43, 7.91, 18.57], [2.05, 5.18, 19.29], [2.65, 11.49, 6.71], [0.0, 10.52, 7.25], [1.35, 13.19, 8.22], [3.94, 13.19, 8.22], [2.65, 10.48, 9.18], [0.0, 14.55, 10.03], [0.0, 11.89, 10.01], [2.64, 13.17, 10.98], [3.97, 10.58, 11.93], [1.32, 10.58, 11.93], [-0.0, 13.23, 12.86], [2.64, 11.92, 13.82], [2.63, 14.54, 13.8], [5.29, 10.58, 14.68], [1.24, 13.23, 15.73], [3.92, 13.27, 15.77], [2.66, 10.62, 16.54], [5.27, 14.59, 17.64], [5.23, 11.88, 17.55], [2.42, 13.32, 18.59], [1.78, 10.59, 19.15], [2.16, 10.65, 33.61], [0.82, 12.63, 32.34], [3.5, 12.63, 32.34], [4.81, 14.61, 31.06], [2.16, 12.63, 29.99], [0.84, 10.65, 28.68], [3.48, 10.65, 28.68], [4.81, 12.63, 27.37], [2.16, 10.65, 26.28], [0.84, 12.65, 24.99], [3.49, 12.67, 25.04], [4.81, 14.61, 23.64], [2.24, 12.69, 22.66], [0.86, 10.65, 21.67], [3.46, 10.63, 21.36], [4.98, 12.46, 20.1], [2.16, 14.61, 33.61], [0.82, 0.72, 32.34], [3.5, 0.73, 32.34], [4.81, 2.71, 31.06], [2.16, 0.73, 29.99], [0.84, 14.61, 28.68], [3.48, 14.61, 28.68], [4.81, 0.73, 27.37], [2.16, 14.62, 26.28], [0.85, 0.73, 24.94], [3.49, 0.74, 24.93], [4.85, 2.7, 23.58], [2.17, 0.73, 22.51], [0.88, 14.55, 21.29], [3.51, 14.55, 21.21], [4.76, 0.62, 19.86], [2.16, 2.71, 33.61], [0.82, 4.69, 32.34], [3.5, 4.69, 32.34], [4.81, 6.68, 31.06], [2.16, 4.69, 29.99], [0.84, 2.71, 28.68], [3.48, 2.71, 28.68], [4.81, 4.7, 27.37], [2.16, 2.71, 26.28], [0.84, 4.69, 24.94], [3.49, 4.68, 24.93], [4.81, 6.69, 23.63], [2.15, 4.68, 22.51], [0.83, 2.7, 21.12], [3.47, 2.71, 21.24], [4.73, 4.78, 19.84], [2.16, 6.68, 33.61], [0.82, 8.66, 32.34], [3.5, 8.66, 32.34], [4.81, 10.65, 31.06], [2.16, 8.66, 29.99], [0.84, 6.68, 28.68], [3.48, 6.68, 28.68], [4.81, 8.66, 27.37], [2.16, 6.68, 26.28], [0.83, 8.65, 24.99], [3.48, 8.62, 25.03], [4.71, 10.64, 23.81], [2.22, 8.59, 22.66], [0.87, 6.73, 21.28], [3.5, 6.71, 21.22], [4.98, 8.82, 20.1]], "relaxed_positions_A": [[2.65, 0.91, 6.71], [0.0, 15.81, 7.25], [1.35, 2.61, 8.22], [3.94, 2.61, 8.22], [2.65, 15.77, 9.18], [0.0, 3.97, 10.03], [0.0, 1.31, 10.01], [2.64, 2.59, 10.98], [3.97, 0.0, 11.93], [1.32, 0.0, 11.93], [0.0, 2.65, 12.86], [2.65, 1.31, 13.77], [2.65, 3.96, 13.75], [0.02, 15.84, 14.74], [1.35, 2.65, 15.59], [3.97, 2.65, 15.63], [2.7, -0.02, 16.57], [0.05, 3.97, 17.4], [0.05, 1.31, 17.38], [2.53, 2.65, 18.45], [2.06, 0.12, 19.27], [2.65, 6.2, 6.71], [0.0, 5.23, 7.25], [1.35, 7.9, 8.22], [3.94, 7.9, 8.22], [2.65, 5.19, 9.18], [0.0, 9.26, 10.03], [0.0, 6.6, 10.01], [2.64, 7.88, 10.98], [3.97, 5.29, 11.93], [1.32, 5.29, 11.93], [0.0, 7.94, 12.86], [2.62, 6.61, 13.81], [2.64, 9.25, 13.81], [5.31, 5.31, 14.74], [1.29, 7.94, 15.69], [3.93, 7.9, 15.72], [2.7, 5.31, 16.58], [5.24, 9.28, 17.5], [0.02, 6.58, 17.59], [2.43, 7.88, 18.6], [2.04, 5.19, 19.3], [2.65, 11.49, 6.71], [0.0, 10.52, 7.25], [1.35, 13.19, 8.22], [3.94, 13.19, 8.22], [2.65, 10.48, 9.18], [0.0, 14.55, 10.03], [0.0, 11.89, 10.01], [2.64, 13.17, 10.98], [3.97, 10.58, 11.93], [1.32, 10.58, 11.93], [0.0, 13.23, 12.86], [2.64, 11.9, 13.83], [2.62, 14.53, 13.8], [5.31, 10.58, 14.69], [1.29, 13.23, 15.7], [3.93, 13.26, 15.73], [2.71, 10.58, 16.58], [5.29, 14.57, 17.62], [5.25, 11.87, 17.5], [2.44, 13.29, 18.6], [1.78, 10.58, 19.11], [2.18, 10.64, 33.65], [0.84, 12.62, 32.39], [3.52, 12.62, 32.39], [4.82, 14.6, 31.11], [2.18, 12.62, 30.03], [0.86, 10.64, 28.72], [3.5, 10.64, 28.72], [4.82, 12.62, 27.41], [2.18, 10.64, 26.33], [0.86, 12.64, 25.01], [3.5, 12.65, 25.05], [4.83, 14.61, 23.67], [2.25, 12.67, 22.66], [0.87, 10.64, 21.64], [3.47, 10.65, 21.3], [5.0, 12.46, 20.05], [2.18, 14.6, 33.65], [0.84, 0.71, 32.39], [3.52, 0.72, 32.39], [4.82, 2.7, 31.11], [2.18, 0.72, 30.03], [0.86, 14.6, 28.72], [3.5, 14.6, 28.72], [4.82, 0.72, 27.41], [2.18, 14.61, 26.33], [0.86, 0.73, 24.99], [3.5, 0.72, 24.96], [4.85, 2.7, 23.63], [2.17, 0.72, 22.54], [0.87, 14.53, 21.32], [3.51, 14.56, 21.24], [4.76, 0.61, 19.83], [2.18, 2.7, 33.65], [0.84, 4.68, 32.39], [3.52, 4.68, 32.39], [4.82, 6.67, 31.11], [2.18, 4.68, 30.03], [0.86, 2.7, 28.72], [3.5, 2.7, 28.72], [4.82, 4.69, 27.41], [2.18, 2.7, 26.33], [0.86, 4.68, 24.99], [3.5, 4.68, 24.96], [4.82, 6.67, 23.67], [2.16, 4.68, 22.54], [0.86, 2.7, 21.17], [3.49, 2.7, 21.24], [4.73, 4.78, 19.82], [2.18, 6.67, 33.65], [0.84, 8.65, 32.39], [3.52, 8.65, 32.39], [4.82, 10.64, 31.11], [2.18, 8.65, 30.03], [0.86, 6.67, 28.72], [3.5, 6.67, 28.72], [4.82, 8.65, 27.41], [2.18, 6.67, 26.33], [0.86, 8.63, 25.01], [3.5, 8.62, 25.05], [4.74, 10.64, 23.8], [2.25, 8.61, 22.65], [0.86, 6.74, 21.31], [3.5, 6.7, 21.24], [4.97, 8.82, 20.06]], "largest_force_eV_per_A": 0.023}, "run_times": ["structure search with the learned potential PET-MAD and D3 (127 atoms): 169 s on 16 vCPUs (Intel Xeon).", "r²SCAN+rVV10 relaxation of a slab in our DFT code, 7 runs (63 to 127 atoms): 89 to 1,699 s each on 16 vCPUs (AMD EPYC, Intel Xeon).", "r²SCAN+rVV10 single point of a slab in our DFT code, 7 runs (63 to 127 atoms): 55 to 392 s each on 16 vCPUs (AMD EPYC, Intel Xeon)."]}